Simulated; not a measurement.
{"material": "amorphous Ni₆₇Si₁₉Ir₁₄", "family": "amorphous metals", "design": {"base": "Ni", "second": "Ir", "second_percent": 14, "third": "Si", "third_percent": 19, "fourth": null, "fourth_percent": 0}, "nominal_atomic_percent": {"Ir": 14.0, "Ni": 67.0, "Si": 19.0}, "method": "The learned potential PET-MAD-S 1.6 cooled 6 melts of about 100 atoms (starting temperature 1700 to 2000 K) at 19 to 67 K/ps, with its pressure corrected to DFT's, to 45% of their starting temperature, and then to 300 K in a few ps. r²SCAN then relaxed each glass's atoms and volume at 0 K. So fast a quench leaves more disorder than a real glass has, and the composition may really crystallise or unmix. VASP then calculated the cells in r²SCAN at one k-point, without spin. A cell counts as relaxed if no force is over 0.15 eV/Å. For the moduli, our DFT code relaxed the atoms of each cell further, to a tolerance of 0.01 eV/Å, in r²SCAN at one k-point, at VASP's volume and with spin treated as in VASP. In the cells that gave moduli, no atom moved by more than 0.06 Å. Our DFT code then relaxed the atoms again under each of six strains, at ±1%. A cell gives no moduli if an atom then moves by over 0.15 Å. The cells that stay elastic may be stiffer than the others. One k-point is coarse for a metal, so a finer mesh could move the moduli either way. The moduli are Voigt's averages, an upper bound. Neighbours are counted within the mean of their solid-angle shells, and their means are over the atoms. The mean bond length averages each kind of bond's median. The formation energy is from the elements' crystals and molecules, whose runs had their own cutoff and k-meshes, with no correction.", "check_against_measurements": {"summary": "Against measurements on amorphous metals, this method's mean error, and its root-mean-square error in a change, were: density 3% high and 9% (31 cases); Young's modulus 9% low and 17% (58 cases, and 2 with no value). Over amorphous materials of all sorts, they were 1% high and 2% for 50 bond lengths, and 1% high and 13% for 53 coordination numbers. No formation energy or thermal conductivity was compared. Magnetisations were compared almost only for alloys rich in Fe, Co and Ni. The spins start parallel, so a dilute alloy can keep a moment here and really be no ferromagnet, as Co₄₅Y₅₅ did, with 0.12 T. Moduli for which DFT relaxed the atoms under strain, as here, weren't compared with measurements. In those that were, a learned potential proposed how the atoms shift, which relaxes them less fully, and so gives stiffer values. So this record's method is probably further below measured moduli, on average, than that comparison shows.", "properties": {"density": {"bar": "missed, with an error in a change of 9%, against a bar of 5.5% and 80% for predicting no change", "least_change_taken_as_resolved": "10%"}, "Young's modulus": {"bar": "unchecked", "least_change_taken_as_resolved": "22%"}}}, "caution": "Some of these results are doubtful; see the notes after them.", "density_g_per_cm3": {"mean": 10.446, "standard_error": 0.006, "cells": 6}, "youngs_modulus_gpa": {"mean": 130.171, "standard_error": 5.229, "cells": 4}, "mean_coordination": {"mean": 12.053, "standard_error": 0.037, "cells": 6}, "mean_bond_length_angstrom": {"mean": 2.507, "standard_error": 0.002, "cells": 6}, "formation_energy_ev_per_atom": {"mean": -0.203, "standard_error": 0.002, "cells": 6}, "reuss_lower_bound_on_youngs_modulus_gpa": 118.874, "neighbours": {"Ir": {"Ir": {"number": 1.333, "median_distance_angstrom": 2.79}, "Ni": {"number": 9.107, "median_distance_angstrom": 2.625}, "Si": {"number": 2.476, "median_distance_angstrom": 2.434}}, "Ni": {"Ir": {"number": 1.903, "median_distance_angstrom": 2.625}, "Ni": {"number": 7.91, "median_distance_angstrom": 2.528}, "Si": {"number": 2.46, "median_distance_angstrom": 2.377}}, "Si": {"Ir": {"number": 1.825, "median_distance_angstrom": 2.434}, "Ni": {"number": 8.675, "median_distance_angstrom": 2.377}, "Si": {"number": 0.14, "median_distance_angstrom": 2.829}}}, "notes_on_the_results": {"remarks": ["3 of the 6 melts showed Bragg peaks at first, and ended amorphous only when cooled again, faster.", "Cell 1 gave no elastic constants. An atom moved by over 0.15 Å under a strain of 1%, which doesn't count as elastic.", "Cell 4 gave no elastic constants. An atom moved by over 0.15 Å under a strain of 1%, which doesn't count as elastic.", "For Si–Si, over half of the pairs counted lie more than 0.4 Å beyond the sum of their covalent radii, so the figures may take in near contacts as well as bonds."]}, "run_times": ["tight r²SCAN relaxation in our DFT code, 6 runs (100 atoms): 27 to 68 s each on 16 vCPUs (AMD EPYC, Intel Xeon).", "r²SCAN relaxations in our DFT code at a strain of each sign, 30 runs (100 atoms): 45 to 152 s each on 16 vCPUs (AMD EPYC, Intel Xeon)."]}